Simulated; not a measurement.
{"formula": "CaLaCo4Si2", "space_group": "P-6m2", "property": "magnetocrystalline anisotropy and orbital moments", "method": {"name": "r²SCAN with spin–orbit coupling, in the projected form, by second variation, summed by tetrahedra", "program": "dft", "known_error": "On 20 ferromagnetic metals in our tests, given their measured structures and orders, it had the measured easy direction for 16 and the anisotropy constant within a factor of two for 10, but another order can reverse its sign. r²SCAN has no unique form for spins that can tilt. On 60 random magnets with small cells, in the DFT code but with smearing, older PAW data and coarser k-meshes, the spin–orbit part in its multicollinear form, which we trust less, differed from the projected form's by a median of 21%, and had the other sign for 6. In the projected form, second variation came within 10% of self-consistent runs for 56 of the 58 of those that had both."}, "notes": ["The anisotropy is for 0 K, and includes the dipolar energy. We haven't tested the orbital moments against measurements.", "The remaining notes are on the crystal's structure and ground state.", "r²SCAN puts the magnetic metals Cr, Fe and Co too low in energy beside many of their compounds, so one that has been made can seem unstable, most of all where that element is among its competing phases.", "r²SCAN can give a metal moments that are too large, or that the real one lacks, and can choose the wrong order."], "caution": "The crystal's structure or ground state is in some doubt; see the notes after the results.", "structure": {"cell": {"a": 4.046, "c": 10.33}, "sites": [["Ca", "1a", 0, 0, 0], ["La", "1d", "1/3", "2/3", 0.5], ["Co", "2g", 0, 0, 0.2653], ["Co", "2h", "1/3", "2/3", 0.2239], ["Si", "2i", "2/3", "1/3", 0.2543]], "relaxed_in": "r²SCAN", "starting_structure": "a calculated one from the Open Quantum Materials Database"}, "values": {"anisotropy_constant_MJ_per_m3": -2.03, "anisotropy_energy_meV_per_magnetic_atom": -0.46, "easy_plane_at_right_angles_to": "c", "direction_is_clear_of_the_k_point_error": true, "orbital_moments_μB": {"spins along c": {"La": 0.006, "Co1": 0.051, "Co2": 0.052, "Si": 0.002}, "spins along a": {"La": -0.012, "Co1": 0.071, "Co2": 0.075, "Si": 0.0}}}, "ground_state": {"method": "r²SCAN", "program": "dft", "energy_above_hull_meV_per_atom": 82, "magnetic_order": "antiferromagnetic", "kind_of_order_is_decided_in_this_method": false}, "notes_on_the_results": {"notes": ["In the calculated order, spins are parallel out to 4.05 Å, and opposed in all of the Co2–Co2 pairs at 4.63 Å and in none of the Co1–Co2 pairs at 4.69 Å. An element's sites are numbered as they come in the structure. The real crystal's pattern can be another.", "Spin–orbit coupling is added to the collinear state by second variation. In r²SCAN the spin moments within atomic spheres are Co1 ±1.61, Co2 ±1.66 μB.", "The spins lie in the plane at right angles to c. Along c they cost 0.46 meV per magnetic atom more, so K = −2.03 MJ/m³, to within about 0.08 from the k-points and how they are summed.", "In meV per magnetic atom, the energy along a less that along c is made of −0.41 from spin–orbit coupling in second variation with smearing, −0.01 from removing the smearing and −0.05 from the dipolar fields between the atoms (without a sample's shape). Half the change in each element's spin–orbit energy is Ca +0.00, La −0.09, Co −0.31, Si +0.01. That splits what two elements cause together equally between them, and would add up to the first part if second order were exact.", "Orbital moments are means over a site's atoms, projected on orthogonalised (Löwdin) atomic orbitals, in second variation, and positive where parallel to the atom's spin.", "The dipolar part is summed over the spin density of the run without spin–orbit coupling. It leaves out each atom's field on itself, taking an atom to be all the points that lie nearest to it.", "In its projected form, r²SCAN sees the spin density only along the direction that is being tested, so a tilt of the spins away from that direction has no exchange field.", "The finest k-mesh has 1,296 points. The directions' energies are summed on it by tetrahedra, which have no smearing but converge more slowly with the k-mesh. The density, the spin and orbital moments and the elements' shares have a Gaussian smearing of 0.1 eV. The PAW data and the cutoff, of 561 eV, are the defaults of the DFT code.", "The remaining notes are on the crystal's structure and ground state.", "The magnetic order is undecided, since the lowest states are too close to rank with confidence."]}, "run_times": {"this_property": ["r²SCAN single point (16 atoms, 162 k-points, spin-polarised): 58 s on 8 vCPUs (Intel Xeon).", "NumPy and SciPy, dipolar sum over the spin density: 11 s on 8 vCPUs (Intel Xeon).", "r²SCAN single point with force-theorem magnetic anisotropy, continued from the converged state, 2 runs (16 atoms, 162 k-points, spin-polarised): 3.8 min and 13 min (1,296-point k-mesh for the non-self-consistent bands) on 8 vCPUs (Intel Xeon).", "Together these used 2.3 vCPU-hours."]}}